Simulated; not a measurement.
{"material": "amorphous SiO₂/largely crystalline HfO₂ with an oxide layer of Tm", "family": "dipole layers between amorphous silica and largely crystalline hafnia", "design": {"dopant": "Tm", "codopant": null, "share": 50}, "added_cations_1e14_per_cm2": {"Tm": 7.26}, "method": "Learned potentials made this structure. NEP89 quenched the two films, and PET-MAD relaxed them, and then, with every mass set to 25 u, melted the middle of the stack at 5000 K, held it at 3200 K for 4.5 ps, cooled it to 1400 K in 9 ps and then to 100 K, and relaxed it. r²SCAN in our DFT code at 500 eV (PAW, Γ point, dipole correction) then relaxed it for up to 12 steps, towards 0.12 eV/Å. Atoms tagged 0 stayed where the potentials put them, and those tagged 2 moved as one body. The undoped stacks' and crystalline oxides' values were calculated beforehand in our DFT code, with the same PAW files. A threshold shift is the vacuum step of a blank, which is the same stack with a layer of HfO₂, less this stack's. The learned potential is poor for open 4f shells, so it melted Lu in place of Tm, and only the DFT relaxation tells the two apart. There Tm is trivalent, with its 4f electrons held in the core, so their levels are left out of the gap.", "check_against_measurements": "This method missed its check: for six elements, differences between mean shifts were 0.32 V off, where 0.25 was allowed and predicting no change gives 0.44. That supports a large change's direction, and not its size. The other quantities are unchecked. No measured shift was compared for Tm.", "limits": "There is no silicon channel, gate metal or fixed charge, and the layer was put at the interface by hand. The potentials have no explicit long-range electrostatics. PET-MAD's energies favour large dipoles more than r²SCAN's do, so it probably exaggerates differences between layers. The slab's free faces can set its gap. The melt's height is fixed by an assumed volume for each oxide, which the added thickness mostly repeats.", "note": "This is one small glass. Its step scatters from glass to glass by 0.6 to 1.2 V, depending on the layer, so only the mean of many is a prediction. A state's shares are as our DFT code divides it among the atoms, and another division would give other shares.", "caution": "Some of these results are doubtful; see the notes after them.", "zero_of_the_shifts": "The blank only adds HfO₂ to HfO₂, which should shift nothing, yet its vacuum step lies 0.26 ± 0.05 V from that of the stack with no layer, for an unknown cause. So the zero of these shifts is unsure by about that much, and those from the blank were mostly more negative than the measured ones.", "threshold_shift_of_all_cells_V": {"mean": -0.266, "standard_error": 0.083, "cells": 126, "mean_from_the_stack_with_no_layer": -0.01}, "r2SCAN": {"vacuum_step_hafnia_less_silica_eV": 0.818, "slab_gap_eV": 2.627, "highest_filled_state_shares": {"Si": 0.0, "O": 0.94, "Hf": 0.06, "Tm": 0.0}, "lowest_empty_state_shares": {"Si": 0.39, "O": 0.59, "Hf": 0.0, "Tm": 0.02}, "threshold_shift_V": -2.84, "largest_force_left_eV_per_angstrom": 0.119, "dopants": {"Tm": {"effective_coordination_number": 5.23, "oxygen_bond_angstrom": 2.209, "share_of_its_oxygens_on_Si": 0.56, "share_of_its_oxygens_on_Hf": 0.59}}, "Si_O_Si_bridges": 37, "oxygens_on_one_Si": 21, "O_O_bonds": 0}, "structure_from_the_learned_potentials": {"cell_angstrom": [10.5, 10.5, 29.0], "elements": "Si O O Si O O Si O O O O O O O O O O O Si Si O Si O O O O Si Si O O Si O O Si Si O Si O Si Si O O O O Si Si O O O O O O O Si Si O O O Si Si Si O O Si O O O Si O O O Si O Hf Hf O Hf O O O Hf O O Hf O O O O O O Hf Hf Hf O O O O Hf O Hf Hf O O Hf Hf O O Hf O Hf Hf O Hf O Hf O Hf O O O O O Hf O O Hf O O O Hf O O O O O O O O O O O Hf O Hf O O O O Tm Tm O O Tm O O O Tm O Tm Tm Tm O Tm O", "tags": "11011001011100100110111101100100010001010000011110010010001101101000101011122212211221222112121122221112122112222112111122112212112121122122111211111111111111111111", "positions_angstrom": [[4.995, 9.518, 10.903], [3.504, 6.621, 9.76], [6.627, 9.704, 5.35], [7.734, 2.349, 13.874], [8.105, 5.821, 12.373], [6.718, 4.893, 7.544], [4.509, 2.993, 8.257], [5.87, 2.986, 9.176], [7.6, 8.615, 7.642], [7.594, 3.126, 12.436], [4.265, 5.807, 12.341], [6.32, 9.345, 9.971], [5.556, 5.339, 5.207], [1.045, 4.351, 5.868], [3.844, 9.838, 9.806], [8.348, 3.036, 8.207], [1.243, 9.675, 5.481], [7.792, 4.762, 10.005], [0.484, 7.538, 11.489], [0.204, 8.68, 6.257], [4.428, 8.184, 11.625], [9.306, 0.379, 18.786], [2.752, 4.9, 14.944], [0.7, 8.763, 10.417], [4.457, 6.346, 7.326], [8.893, 9.708, 9.598], [3.54, 6.847, 11.363], [7.862, 9.688, 6.427], [9.864, 2.401, 6.17], [0.088, 3.025, 10.84], [4.021, 10.445, 8.367], [7.293, 3.114, 5.759], [2.915, 6.08, 5.234], [0.37, 2.322, 9.499], [3.371, 5.82, 8.389], [4.822, 3.277, 6.678], [7.117, 3.914, 8.788], [0.42, 0.747, 9.292], [1.555, 5.878, 6.123], [8.437, 6.07, 10.793], [3.652, 4.265, 8.806], [3.831, 10.454, 5.246], [1.917, 5.953, 7.704], [3.85, 1.557, 8.456], [6.113, 4.17, 6.205], [3.54, 3.454, 14.9], [7.823, 7.307, 9.976], [10.22, 8.046, 12.789], [10.064, 1.716, 18.079], [1.891, 1.73, 6.099], [5.171, 9.845, 7.385], [4.446, 3.113, 13.622], [8.015, 0.734, 6.915], [0.844, 2.901, 6.604], [6.333, 8.576, 15.776], [9.223, 9.119, 5.749], [2.683, 10.059, 7.531], [0.941, 3.118, 8.217], [10.475, 9.633, 9.286], [7.624, 8.742, 9.275], [2.395, 0.167, 6.044], [1.982, 6.997, 11.84], [9.896, 9.508, 18.141], [8.362, 2.306, 6.736], [5.157, 0.161, 11.965], [4.749, 7.971, 5.327], [0.517, 7.113, 5.866], [4.431, 6.442, 5.712], [10.089, 6.272, 10.802], [0.293, 8.938, 7.864], [9.336, 2.354, 14.067], [5.069, 9.499, 5.786], [4.904, 7.311, 20.062], [3.83, 3.719, 18.449], [1.584, 9.04, 15.65], [3.696, 9.059, 21.974], [4.813, 7.311, 22.263], [6.178, 0.308, 23.735], [5.025, 1.863, 18.125], [3.694, 5.564, 21.974], [4.811, 0.31, 22.26], [0.137, 7.458, 15.831], [2.4, 3.813, 19.955], [7.477, 9.053, 23.363], [3.696, 2.062, 21.972], [10.326, 7.242, 20.106], [8.946, 5.557, 21.975], [6.222, 2.054, 21.777], [8.621, 0.304, 23.785], [2.697, 7.257, 16.292], [1.067, 5.502, 16.084], [2.228, 9.058, 23.367], [1.178, 5.646, 19.6], [3.372, 3.812, 23.787], [4.412, 9.054, 18.304], [5.006, 3.567, 20.072], [8.621, 3.802, 23.784], [4.81, 3.812, 22.26], [8.626, 7.306, 23.791], [7.473, 2.053, 23.361], [6.363, 4.906, 16.405], [5.802, 5.686, 14.655], [7.902, 8.133, 15.774], [2.225, 2.06, 23.362], [3.929, 7.023, 18.066], [0.929, 3.81, 23.736], [8.947, 9.053, 21.974], [3.662, 0.374, 18.51], [2.288, 7.366, 19.246], [10.065, 7.305, 22.266], [10.061, 3.805, 22.261], [0.976, 9.048, 21.783], [7.476, 5.554, 23.363], [2.2, 10.206, 17.162], [5.978, 8.915, 19.691], [3.377, 7.312, 23.793], [1.188, 2.198, 19.721], [7.938, 3.572, 19.701], [7.731, 0.609, 18.992], [2.493, 5.224, 17.862], [6.224, 9.052, 21.779], [6.184, 7.306, 23.737], [1.033, 1.677, 16.338], [3.08, 9.124, 14.355], [6.179, 3.808, 23.735], [2.225, 5.56, 23.366], [6.812, 1.074, 14.225], [0.972, 2.054, 21.779], [5.086, 5.298, 17.944], [9.101, 3.931, 18.109], [6.223, 5.555, 21.778], [5.133, 0.322, 20.122], [0.974, 5.554, 21.781], [10.406, 3.844, 19.855], [7.014, 3.478, 14.884], [3.371, 0.311, 23.785], [8.945, 2.053, 21.971], [5.772, 8.489, 14.214], [0.934, 7.305, 23.742], [0.93, 0.31, 23.736], [10.187, 0.437, 20.175], [6.515, 2.26, 19.678], [10.432, 5.714, 17.957], [10.061, 0.304, 22.261], [7.41, 8.164, 18.72], [5.868, 10.105, 16.18], [8.12, 5.518, 17.081], [0.272, 3.612, 16.526], [9.142, 7.062, 14.228], [6.182, 1.768, 16.247], [7.302, 3.079, 17.371], [2.281, 0.391, 19.898], [4.102, 7.03, 14.559], [4.591, 3.432, 16.212], [2.511, 2.214, 15.133], [10.331, 5.283, 14.313], [5.906, 4.478, 12.959], [0.416, 0.116, 15.336], [9.693, 3.91, 12.742], [1.026, 9.022, 19.661], [9.024, 7.513, 17.674], [2.388, 2.163, 17.97], [4.874, 10.378, 13.955], [5.404, 7.41, 16.496]]}, "structure_after_r2SCAN": {"cell_angstrom": [10.5, 10.5, 29.0], "elements": "Si O O Si O O Si O O O O O O O O O O O Si Si O Si O O O O Si Si O O Si O O Si Si O Si O Si Si O O O O Si Si O O O O O O O Si Si O O O Si Si Si O O Si O O O Si O O O Si O Hf Hf O Hf O O O Hf O O Hf O O O O O O Hf Hf Hf O O O O Hf O Hf Hf O O Hf Hf O O Hf O Hf Hf O Hf O Hf O Hf O O O O O Hf O O Hf O O O Hf O O O O O O O O O O O Hf O Hf O O O O Tm Tm O O Tm O O O Tm O Tm Tm Tm O Tm O", "tags": "11011001011100100110111101100100010001010000011110010010001101101000101011122212211221222112121122221112122112222112111122112212112121122122111211111111111111111111", "positions_angstrom": [[5.008, 9.496, 10.865], [3.559, 6.639, 9.732], [6.627, 9.704, 5.35], [7.755, 2.046, 13.675], [8.204, 5.677, 12.342], [6.718, 4.893, 7.544], [4.509, 2.993, 8.257], [5.87, 2.985, 9.165], [7.6, 8.615, 7.642], [7.627, 2.876, 12.257], [4.329, 5.737, 12.271], [6.322, 9.321, 9.922], [5.556, 5.339, 5.207], [1.045, 4.351, 5.868], [3.839, 9.816, 9.788], [8.348, 3.036, 8.207], [1.243, 9.675, 5.481], [7.785, 4.755, 9.993], [0.522, 7.455, 11.463], [0.204, 8.68, 6.257], [4.456, 8.163, 11.601], [9.38, 0.056, 18.587], [2.836, 4.597, 14.861], [0.723, 8.72, 10.424], [4.457, 6.346, 7.326], [8.912, 9.682, 9.594], [3.589, 6.809, 11.345], [7.862, 9.688, 6.427], [9.864, 2.401, 6.17], [0.218, 2.973, 10.841], [4.021, 10.445, 8.367], [7.293, 3.114, 5.759], [2.915, 6.08, 5.234], [0.485, 2.268, 9.507], [3.371, 5.82, 8.389], [4.822, 3.277, 6.678], [7.117, 3.914, 8.788], [0.473, 0.702, 9.282], [1.555, 5.878, 6.123], [8.494, 6.028, 10.782], [3.652, 4.265, 8.806], [3.831, 10.454, 5.246], [1.917, 5.953, 7.704], [3.85, 1.557, 8.456], [6.113, 4.17, 6.205], [3.625, 3.155, 14.741], [7.842, 7.286, 10.008], [10.261, 7.884, 12.784], [10.154, 1.384, 17.895], [1.891, 1.73, 6.099], [5.171, 9.845, 7.385], [4.45, 2.979, 13.383], [8.015, 0.734, 6.915], [0.844, 2.901, 6.604], [6.374, 8.252, 15.685], [9.223, 9.119, 5.749], [2.683, 10.059, 7.531], [0.941, 3.118, 8.217], [10.497, 9.598, 9.308], [7.646, 8.711, 9.283], [2.395, 0.167, 6.044], [2.022, 6.91, 11.784], [9.982, 9.183, 17.959], [8.362, 2.306, 6.736], [5.169, 0.13, 11.923], [4.749, 7.971, 5.327], [0.517, 7.113, 5.866], [4.431, 6.442, 5.712], [10.13, 6.246, 10.695], [0.293, 8.938, 7.864], [9.358, 2.052, 13.88], [5.069, 9.499, 5.786], [4.973, 6.922, 19.889], [3.914, 3.362, 18.301], [1.61, 8.721, 15.553], [3.743, 8.698, 21.814], [4.86, 6.95, 22.103], [6.225, -0.053, 23.575], [5.121, 1.528, 17.971], [3.741, 5.204, 21.815], [4.858, -0.051, 22.1], [0.167, 7.174, 15.791], [2.492, 3.439, 19.824], [7.524, 8.692, 23.204], [3.743, 1.701, 21.813], [10.364, 6.904, 19.904], [8.993, 5.196, 21.815], [6.269, 1.693, 21.617], [8.668, -0.057, 23.626], [2.706, 6.909, 16.197], [1.15, 5.217, 16.0], [2.275, 8.697, 23.208], [1.254, 5.287, 19.478], [3.419, 3.451, 23.627], [4.442, 8.7, 18.181], [5.099, 3.221, 19.908], [8.668, 3.441, 23.625], [4.858, 3.452, 22.101], [8.673, 6.945, 23.632], [7.52, 1.692, 23.201], [6.471, 4.562, 16.269], [5.906, 5.404, 14.548], [7.941, 7.86, 15.754], [2.272, 1.699, 23.203], [3.995, 6.66, 17.976], [0.976, 3.45, 23.577], [8.995, 8.692, 21.814], [3.749, 0.038, 18.364], [2.358, 7.001, 19.155], [10.112, 6.944, 22.106], [10.108, 3.444, 22.102], [1.024, 8.688, 21.624], [7.523, 5.194, 23.204], [2.239, 9.854, 17.057], [6.01, 8.558, 19.558], [3.424, 6.952, 23.634], [1.269, 1.849, 19.578], [8.042, 3.18, 19.541], [7.797, 0.309, 18.703], [2.573, 4.878, 17.758], [6.271, 8.691, 21.62], [6.231, 6.945, 23.577], [1.144, 1.368, 16.185], [3.135, 8.748, 14.277], [6.226, 3.448, 23.575], [2.272, 5.2, 23.207], [6.861, 0.757, 14.064], [1.019, 1.693, 21.619], [5.156, 4.936, 17.765], [9.205, 3.577, 17.945], [6.27, 5.195, 21.619], [5.204, -0.022, 19.963], [1.021, 5.193, 21.621], [10.49, 3.49, 19.692], [7.065, 3.175, 14.687], [3.419, -0.049, 23.625], [8.992, 1.692, 21.811], [5.862, 8.148, 14.109], [0.981, 6.944, 23.582], [0.977, -0.051, 23.576], [10.219, 0.096, 20.001], [6.597, 1.904, 19.554], [10.524, 5.343, 17.825], [10.109, -0.056, 22.102], [7.48, 7.864, 18.63], [5.87, 9.782, 16.042], [8.217, 5.215, 16.92], [0.382, 3.28, 16.358], [9.169, 6.834, 14.212], [6.321, 1.42, 16.134], [7.422, 2.8, 17.18], [2.362, 0.052, 19.751], [4.141, 6.685, 14.509], [4.698, 3.056, 16.018], [2.617, 1.889, 14.949], [10.392, 5.053, 14.242], [5.981, 4.265, 12.815], [0.528, -0.174, 15.145], [9.719, 3.717, 12.704], [1.11, 8.694, 19.495], [9.123, 7.149, 17.665], [2.478, 1.818, 17.814], [4.906, 10.006, 13.873], [5.427, 7.108, 16.393]]}, "notes_on_the_results": {"known_limit": "Where our DFT code holds a lanthanide's 4f shell in the core, it uses pslibrary's PAW files with an added f projector. That projector was set by agreement with VASP, so a repeat in VASP isn't wholly independent. "}, "run_times": ["melt and quench of 2 cells with the learned potential PET-MAD, 64 runs (164 atoms): 2,026 to 4,630 s each on 4 vCPUs (AMD EPYC, Intel Xeon).", "r²SCAN relaxation in our DFT code, 127 runs (164 atoms): 117 to 1,345 s each on 16 vCPUs (AMD EPYC, Intel Xeon).", "HSE06 single point in our DFT code, 4 runs (164 atoms): 503 to 930 s each on 16 vCPUs (AMD EPYC, Intel Xeon)."]}